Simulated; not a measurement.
{"formula": "Bi2Ga2Al2O9", "space_group": "Pbam", "property": "band gap", "method": {"name": "HSE06, without phonons or spin–orbit coupling, but for the values that name the coupling", "program": "dft", "known_error": "In our tests on 56 compounds of Tl, Pb or Bi, HSE06 without spin–orbit coupling missed the measured gap by 0.5 eV on average, and was usually too wide."}, "notes": ["HSE06's band edges were sought on its k-mesh, at points where the ground state's bands lie at or near their edges, and where its own levels pointed to a narrower gap. So a place that symmetry doesn't fix is usually taken from those bands, and is only rough.", "The change that spin–orbit coupling makes to the gap is from HSE06 made self-consistent with it.", "In our tests on 16 gaps under 4 eV, HSE06 with the coupling was 0.2 eV narrower than measured on average, and it can be 1 eV narrower in an ionic crystal.", "Coordinates of k are in the reciprocal axes of the conventional cell."], "structure": {"cell": {"a": 7.843, "b": 8.255, "c": 5.833}, "sites": [["Bi", "4g", 0.1766, 0.3276, 0], ["Ga", "4e", 0, 0, 0.2614], ["Al", "4h", 0.1455, 0.6591, 0.5], ["O", "2d", 0, 0.5, 0.5], ["O", "4g", 0.1489, 0.0646, 0], ["O", "4h", 0.142, 0.0887, 0.5], ["O", "8i", 0.1272, 0.7863, 0.251]], "relaxed_in": "r²SCAN", "starting_structure": "a calculated one from the Alexandria database"}, "values": {"band_gap_eV": 4.33, "gap_type": "indirect", "valence_top_at": "near k = (0, 0.24, 0)", "conduction_bottom_at": "zone-boundary point k = (0, 0, 0.5)", "least_direct_gap_eV": 4.39, "least_direct_gap_at": "zone-boundary point k = (0, 0, 0.5)", "band_gap_with_spin_orbit_eV": 4.13, "least_direct_gap_with_spin_orbit_eV": 4.2}, "ground_state": {"method": "r²SCAN", "program": "dft", "energy_above_hull_meV_per_atom": 13, "band_gap_eV": 3.54, "band_gap_with_spin_orbit_eV": 3.34, "magnetic_order": "none"}, "notes_on_the_results": {"notes": ["The remaining notes are on the crystal's structure and ground state.", "The crystal lies 13 meV per atom above another structure of this formula, one from the Materials Project in space group Pbam too but with its atoms arranged differently."]}, "run_times": {"this_property": ["HSE06 single point with band energies, 2 runs (30 atoms, bands at 2 k-points): 23 s (12 k-points) and 24 s (16 k-points) on 16 vCPUs (AMD EPYC).", "HSE06+SOC single point with band energies (30 atoms, 12 k-points, bands at 2 k-points): 74 s on 32 vCPUs (AMD EPYC).", "Together these used 52 vCPU-minutes."]}}